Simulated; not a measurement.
{"formula": "BaFe2P2", "space_group": "I4/mmm", "property": "altermagnetism and spin splitting", "method": {"name": "r²SCAN", "program": "dft", "known_error": "Its classing of a given order agreed with a second analysis for all 137 antiferromagnets in our tests, so it is as sure as the calculated order and structure."}, "notes": ["In the calculated order, spins are opposed in half of the Fe–Fe pairs at 2.76 Å and in all at 3.90 Å. The real crystal's pattern can be another.", "The remaining notes are on the crystal's structure and ground state.", "In square sheets of Fe in tetrahedra, r²SCAN gives moments that are too large, and often a gap. Real crystals with such sheets are mostly metals, with smaller moments or, as in FeSe and LiFeAs, no magnetic order.", "r²SCAN can give a metal moments that are too large, or that the real one lacks, and can choose the wrong order."], "caution": "The crystal's structure or ground state is in some doubt; see the notes after the results.", "values": {"is_altermagnet": false, "largest_spin_moment_within_a_sphere_μB": 2.55}, "structure": {"cell": {"a": 3.899, "c": 12.69}, "sites": [["Ba", "2a", 0, 0, 0], ["Fe", "4d", 0, 0.5, 0.25], ["P", "4e", 0, 0, 0.3472]], "relaxed_in": "r²SCAN", "starting_structure": "a measured one from the Crystallography Open Database"}, "ground_state": {"method": "r²SCAN", "program": "dft", "energy_above_hull_meV_per_atom": 0, "magnetic_order": "antiferromagnetic"}, "notes_on_the_results": {"notes": ["It isn't an altermagnet, since a translation takes one spin's atoms to the other's, which makes the two spins' bands the same at every k-point. None of the orders that were searched is one.", "The remaining notes are on the crystal's structure and ground state.", "Its volume ends 5% larger than in the measured structure from which it began, which is beyond the usual error.", "In its magnetic order, a distortion strains the crystal by up to 1.8%, which is averaged out in the structure that is given."]}}